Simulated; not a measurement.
{"formula": "AgIrSbO6", "space_group": "P-31c", "property": "orbital make-up of the electronic states", "method": {"name": "r²SCAN, with Löwdin's projections of the states", "program": "our DFT code", "known_error": "In our tests on 61 crystals, our DFT code and VASP agreed within 0.05 eV on a centre and 1 point on a share nine times in ten, but another choice of orbitals often changes a share by 10 to 60% of itself, and typically moves a centre by 0.1 eV, or by 0.3 for an early metal's d and 0.7 for a metal's p."}, "notes": ["Our DFT code projects the states on free atoms' orbitals, made orthogonal by Löwdin's method, and our own script averages over energy, so counts and shares are approximate.", "A shell's centre is the mean energy of the middle 80% of its filled states, over all its element's atoms, and its marks are the means around their 10% and 90% points. Its count includes its share of the bonds, so a formally empty shell has one too.", "What a shell has below the lowest energy that is counted, as in the 2s bands of N, O and F, is left out, so its count can be short.", "Energies are from the Fermi level, and states are counted down to −12 eV, or −17 for Sb 5s. A shell may have gaps between its marks, so its centre is a mean and needn't be a level. Weight in a distant band can pull a mark far out, and the centre too.", "Densities of states are of both spins, and are converged to about 5%, except beside narrow peaks and in dips. Those at the Fermi level are averaged over about 0.1 eV, so beside a steep edge they take in its tail.", "The rest of the states lies in shells that aren't named, such as most elements' outer s, or in no orbital, as between the atoms. Most metals' empty p shells aren't projected on, so their neighbours' counts and shares take in part of that weight.", "These states are calculated without spin–orbit coupling, which would split Ir 5d and Sb 5p.", "The remaining notes are on the crystal's structure and ground state.", "A non-collinear magnetic order, of which none was calculated, may be lower.", "Without a U, r²SCAN can turn an insulating oxide or halide with moments into a metal.", "The magnetic orders were compared without spin–orbit coupling, which is strong on Ir, and can change which is lowest.", "r²SCAN can give a metal moments that are too large, or that the real one lacks, and can choose the wrong order."], "caution": "The crystal's structure or ground state is in some doubt; see the notes after the results.", "structure": {"cell": {"a": 5.246, "c": 9.572}, "sites": [["Ag", "2b", 0, 0, 0], ["Ir", "2c", "1/3", "2/3", 0.25], ["Sb", "2d", "2/3", "1/3", 0.25], ["O", "12i", 0.0092, 0.3754, 0.1381]], "relaxed_in": "r²SCAN", "starting_structure": "a calculated one from the Alexandria database"}, "values": {"filled_shells": {"Ag 4d": {"electrons_per_atom": 9.6, "centre_eV": -2.18, "lower_mark_eV": -4.1, "upper_mark_eV": -0.6}, "Ir 5d": {"electrons_per_atom": 6.2, "centre_eV": -4.85, "lower_mark_eV": -7.4, "upper_mark_eV": -0.8}, "Sb 5s": {"electrons_per_atom": 0.8, "centre_eV": -8.69, "lower_mark_eV": -9.5, "upper_mark_eV": -3.6}, "Sb 5p": {"electrons_per_atom": 1.0, "centre_eV": -5.82, "lower_mark_eV": -7.4, "upper_mark_eV": -2.7}, "O 2p": {"electrons_per_atom": 4.9, "centre_eV": -3.95, "lower_mark_eV": -7.1, "upper_mark_eV": -1.3}}, "states_at_the_fermi_level_per_eV_per_atom": 0.22, "mean_states_per_eV_per_atom_in_ranges_from_the_fermi_level": {"−1.5 to 0 eV": 0.54, "−0.3 to 0 eV": 0.39, "0 to 0.3 eV": 0.41, "0 to 1.5 eV": 0.22}, "shares_at_the_fermi_level_percent": {"O 2p": 44, "Ir 5d": 31, "Ag 4d": 19, "Sb 5s": 1, "Sb 5p": 1, "the rest": 3}, "states_at_the_fermi_level_per_eV_per_atom_of_its_element": {"Ag 4d": 0.38, "Ir 5d": 0.63, "Sb 5s": 0.028, "Sb 5p": 0.025, "O 2p": 0.15}}, "ground_state": {"method": "r²SCAN", "program": "our DFT code", "energy_above_hull_meV_per_atom": 74, "magnetic_order": "antiferromagnetic"}, "notes_on_the_results": {"notes": ["Within 1.5 eV of the Fermi level the density of states, per eV and atom and averaged over about 0.1 eV, is highest (0.72) at −0.90 eV. Within 1.5 eV of the Fermi level it is lowest (0.000) at the upper end of that range.", "The remaining notes are on the crystal's structure and ground state.", "In its magnetic order, a distortion strains the crystal by up to 0.3% and shifts atoms by up to 0.02 Å, which is averaged out in the structure that is given."]}, "run_times": {"this_property": ["Our DFT code, r²SCAN single point with density of states (36 atoms, 112 k-points, 728-point k-mesh for the density of states, spin-polarised): 1.8 min on 16 vCPUs (AMD EPYC)."]}}